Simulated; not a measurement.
{"material": "amorphous SiO₂/largely crystalline HfO₂ with an oxide layer of 50% Ga and 50% Po", "family": "dipole layers between amorphous silica and largely crystalline hafnia", "design": {"dopant": "Ga", "codopant": "Po", "share": 50}, "added_cations_1e14_per_cm2": {"Ga": 3.63, "Po": 3.63}, "method": "Learned potentials made this structure. NEP89 quenched the two films, and PET-MAD relaxed them, and then, with every mass set to 25 u, melted the middle of the stack at 5000 K, held it at 3200 K for 4.5 ps, cooled it to 1400 K in 9 ps and then to 100 K, and relaxed it. r²SCAN at 500 eV (PAW, Γ point, dipole correction) then relaxed it for up to 12 steps, towards 0.12 eV/Å. Atoms tagged 0 stayed where the potentials put them, and those tagged 2 moved as one body. The undoped stacks' and crystalline oxides' values were calculated beforehand in the DFT code, with the same PAW files. A threshold shift is the vacuum step of a blank, which is the same stack with a layer of HfO₂, less this stack's.", "check_against_measurements": "This method missed its check: for six elements, differences between mean shifts were 0.32 V off, where 0.25 was allowed and predicting no change gives 0.44. That supports a large change's direction, and not its size. The other quantities are unchecked. No measured shift was compared for Ga. No measured shift was compared for Po.", "limits": "There is no silicon channel, gate metal or fixed charge, and the layer was put at the interface by hand. The potentials have no explicit long-range electrostatics. PET-MAD's energies favour large dipoles more than r²SCAN's do, so it probably exaggerates differences between layers. The slab's free faces can set its gap. The melt's height is fixed by an assumed volume for each oxide, which the added thickness mostly repeats.", "note": "This is one small glass. Its step scatters from glass to glass by 0.6 to 1.2 V, depending on the layer, so only the mean of many is a prediction. A state's shares are as the DFT code divides it among the atoms, and another division would give other shares.", "zero_of_the_shifts": "The blank only adds HfO₂ to HfO₂, which should shift nothing, yet its vacuum step lies 0.26 ± 0.05 V from that of the stack with no layer, for an unknown cause. So the zero of these shifts is unsure by about that much, and those from the blank were mostly more negative than the measured ones.", "threshold_shift_of_all_cells_V": {"mean": -0.516, "standard_error": 0.066, "cells": 127, "mean_from_the_stack_with_no_layer": -0.252}, "r2SCAN": {"vacuum_step_hafnia_less_silica_eV": -1.377, "slab_gap_eV": 2.963, "highest_filled_state_shares": {"O": 0.94, "Si": 0.0, "Hf": 0.05, "Ga": 0.0, "Po": 0.0}, "lowest_empty_state_shares": {"O": 0.47, "Si": 0.01, "Hf": 0.03, "Ga": 0.01, "Po": 0.49}, "threshold_shift_V": -0.546, "largest_force_left_eV_per_angstrom": 0.049, "dopants": {"Ga": {"effective_coordination_number": 3.83, "oxygen_bond_angstrom": 1.831, "share_of_its_oxygens_on_Si": 0.5, "share_of_its_oxygens_on_Hf": 0.38}, "Po": {"effective_coordination_number": 3.52, "oxygen_bond_angstrom": 2.078, "share_of_its_oxygens_on_Si": 0.43, "share_of_its_oxygens_on_Hf": 0.5}}, "Si_O_Si_bridges": 40, "oxygens_on_one_Si": 16, "O_O_bonds": 0}, "structure_from_the_learned_potentials": {"cell_angstrom": [10.5, 10.5, 29.0], "elements": "O O O O O Si O Si O O O O Si O Si O Si O Si O O O O Si O Si Si Si O Si O O O Si O Si Si O Si Si O O Si O O Si O Si O O O O O O O Si Si O O O O Si O O O O O O Si O O Si O O O O Hf O Hf Hf Hf Hf O O O O O O O Hf O O O O O O Hf O Hf Hf O O O O O O Hf O O O O Hf O Hf O O O Hf O Hf O O O O Hf O O O O O Hf Hf Hf O O Hf Hf O O Hf O Hf Hf Hf O Ga Ga O O O Ga O O O O Po Po Po O O Po O O O Ga O", "tags": "1110100010101001100111111110100100011111110100100011001110100000010000101121112222212122212111212212111121221121212122222211221222121111121121121111111111111111111111", "positions_angstrom": [[3.937, 1.997, 9.864], [2.347, 7.825, 9.923], [6.078, 4.068, 14.396], [7.817, 4.798, 7.952], [8.172, 4.639, 12.65], [1.522, 1.25, 6.201], [5.402, 3.393, 7.695], [4.64, 0.647, 6.332], [5.587, 10.366, 13.266], [2.52, 8.545, 5.381], [4.022, 4.484, 9.772], [1.077, 5.396, 6.682], [4.395, 0.554, 9.398], [9.558, 6.74, 7.913], [8.636, 4.002, 6.796], [9.443, 1.016, 9.246], [3.47, 7.46, 11.063], [3.071, 0.876, 6.087], [10.462, 2.067, 8.555], [4.002, 9.399, 15.151], [3.348, 4.602, 14.431], [9.704, 7.27, 15.728], [6.701, 8.53, 11.681], [9.079, 4.153, 11.445], [8.91, 7.56, 13.176], [3.981, 8.102, 16.1], [5.434, 9.566, 11.868], [1.106, 8.886, 6.099], [7.607, 6.819, 9.674], [4.436, 5.568, 5.7], [0.708, 10.421, 5.638], [0.697, 2.944, 9.711], [4.964, 9.688, 5.699], [10.241, 6.297, 6.494], [1.336, 2.779, 5.596], [8.408, 7.449, 14.733], [3.9, 3.257, 10.839], [2.87, 6.384, 12.117], [4.774, 0.281, 14.642], [9.146, 1.279, 10.824], [4.707, 6.993, 10.162], [9.333, 5.078, 10.138], [2.011, 4.146, 6.228], [8.317, 0.065, 11.438], [1.316, 8.785, 7.725], [4.153, 4.334, 8.18], [0.127, 1.424, 11.601], [5.995, 3.208, 6.171], [0.04, 7.7, 5.716], [4.352, 5.691, 7.321], [4.134, 0.347, 18.174], [5.77, 8.263, 19.811], [7.597, 3.036, 6.065], [9.241, 5.176, 5.826], [3.036, 10.194, 9.284], [0.949, 2.852, 11.318], [6.925, 5.17, 13.527], [9.753, 3.099, 7.537], [7.556, 8.701, 15.209], [5.626, 4.54, 5.306], [3.855, 8.33, 7.62], [4.02, 8.399, 5.99], [4.667, 7.1, 5.254], [5.421, 1.825, 5.567], [1.115, 1.322, 7.746], [5.409, 10.477, 10.516], [2.792, 3.655, 7.581], [5.012, 0.698, 7.917], [2.661, 8.774, 8.642], [3.067, 4.83, 5.186], [4.995, 3.32, 11.98], [8.626, 5.834, 8.882], [7.139, 10.142, 18.04], [7.626, 6.0, 14.781], [2.265, 2.058, 23.812], [3.956, 1.622, 14.289], [4.152, 9.439, 19.668], [5.78, 0.384, 20.153], [7.515, 8.456, 23.386], [2.264, 5.87, 22.29], [0.515, 8.457, 23.388], [0.515, 3.205, 23.388], [7.515, 6.983, 21.998], [0.719, 0.822, 18.362], [0.514, 9.707, 21.803], [9.252, 0.511, 20.042], [0.516, 1.734, 21.998], [5.766, 7.311, 23.812], [0.515, 4.457, 21.805], [7.777, 0.124, 15.752], [9.263, 9.75, 23.759], [0.075, 3.992, 12.064], [4.594, 2.887, 18.628], [2.648, 7.13, 15.824], [9.264, 2.058, 23.811], [9.232, 5.494, 20.212], [4.016, 8.456, 23.389], [7.514, 1.733, 21.997], [6.008, 1.333, 18.226], [5.764, 5.869, 22.29], [10.197, 2.713, 16.405], [2.382, 0.363, 20.204], [5.746, 5.213, 20.176], [0.804, 4.636, 15.19], [2.264, 7.309, 23.814], [0.747, 5.523, 17.919], [5.764, 0.62, 22.287], [9.265, 7.309, 23.813], [3.769, 8.331, 17.696], [2.333, 8.346, 19.855], [4.013, 4.455, 21.806], [0.5, 9.62, 19.625], [7.514, 9.706, 21.802], [2.245, 7.07, 18.333], [4.013, 9.706, 21.804], [0.858, 8.453, 17.863], [2.262, 9.751, 23.762], [2.264, 0.62, 22.288], [0.515, 6.984, 21.999], [9.265, 0.621, 22.286], [5.764, 2.06, 23.812], [5.764, 4.501, 23.764], [9.316, 8.469, 19.69], [9.568, 3.55, 18.666], [7.514, 3.205, 23.388], [4.015, 1.733, 21.999], [2.11, 3.231, 19.657], [4.014, 6.982, 22.002], [7.512, 4.456, 21.805], [2.262, 4.5, 23.765], [7.541, 4.433, 19.622], [9.265, 5.87, 22.289], [7.496, 9.255, 19.768], [0.901, 9.556, 14.95], [7.315, 2.513, 19.332], [2.592, 1.642, 18.461], [3.926, 4.408, 19.695], [9.264, 4.499, 23.761], [5.274, 7.09, 15.895], [9.238, 1.516, 18.188], [5.765, 9.751, 23.761], [0.513, 4.531, 19.73], [0.197, 0.261, 13.615], [4.015, 3.205, 23.389], [4.018, 8.752, 11.934], [4.507, 3.255, 13.718], [6.288, 6.816, 10.933], [2.477, 3.139, 11.641], [2.225, 5.746, 20.08], [7.663, 1.867, 16.942], [1.357, 2.755, 15.423], [5.791, 0.636, 15.847], [1.18, 1.93, 13.879], [9.407, 10.3, 16.91], [0.222, 9.34, 12.111], [2.033, 6.065, 14.036], [5.336, 5.152, 16.576], [9.782, 4.723, 16.605], [7.023, 5.14, 17.724], [3.844, 5.611, 18.042], [9.012, 8.594, 11.418], [8.452, 2.724, 10.97], [8.886, 0.616, 14.21], [2.519, 2.51, 16.726], [10.496, 8.896, 16.337], [6.021, 6.023, 12.544]]}, "structure_after_r2SCAN": {"cell_angstrom": [10.5, 10.5, 29.0], "elements": "O O O O O Si O Si O O O O Si O Si O Si O Si O O O O Si O Si Si Si O Si O O O Si O Si Si O Si Si O O Si O O Si O Si O O O O O O O Si Si O O O O Si O O O O O O Si O O Si O O O O Hf O Hf Hf Hf Hf O O O O O O O Hf O O O O O O Hf O Hf Hf O O O O O O Hf O O O O Hf O Hf O O O Hf O Hf O O O O Hf O O O O O Hf Hf Hf O O Hf Hf O O Hf O Hf Hf Hf O Ga Ga O O O Ga O O O O Po Po Po O O Po O O O Ga O", "tags": "1110100010101001100111111110100100011111110100100011001110100000010000101121112222212122212111212212111121221121212122222211221222121111121121121111111111111111111111", "positions_angstrom": [[4.011, 1.986, 9.915], [2.388, 7.826, 9.927], [6.388, 4.107, 14.384], [7.817, 4.798, 7.952], [8.353, 4.883, 12.593], [1.522, 1.25, 6.201], [5.402, 3.393, 7.695], [4.64, 0.647, 6.332], [5.707, 10.46, 13.184], [2.52, 8.545, 5.381], [4.049, 4.489, 9.768], [1.077, 5.396, 6.682], [4.41, 0.545, 9.395], [9.558, 6.74, 7.913], [8.636, 4.002, 6.796], [9.45, 1.061, 9.309], [3.507, 7.483, 11.074], [3.071, 0.876, 6.087], [10.462, 2.067, 8.555], [4.282, 9.575, 15.187], [3.714, 4.798, 14.44], [9.96, 7.32, 15.738], [6.766, 8.555, 11.684], [9.193, 4.214, 11.431], [9.08, 7.706, 13.2], [4.355, 8.28, 16.131], [5.501, 9.583, 11.845], [1.106, 8.886, 6.099], [7.646, 6.801, 9.727], [4.436, 5.568, 5.7], [0.708, 10.421, 5.638], [0.742, 2.958, 9.679], [4.964, 9.688, 5.699], [10.241, 6.297, 6.494], [1.336, 2.779, 5.596], [8.648, 7.566, 14.775], [3.983, 3.276, 10.848], [2.859, 6.438, 12.131], [5.066, 0.423, 14.624], [9.215, 1.321, 10.903], [4.756, 6.987, 10.209], [9.412, 5.055, 10.071], [2.011, 4.146, 6.228], [8.402, 0.086, 11.497], [1.316, 8.785, 7.725], [4.153, 4.334, 8.18], [0.232, 1.47, 11.61], [5.995, 3.208, 6.171], [0.04, 7.7, 5.716], [4.352, 5.691, 7.321], [4.569, 0.542, 18.126], [6.214, 8.465, 19.726], [7.597, 3.036, 6.065], [9.241, 5.176, 5.826], [3.039, 10.202, 9.283], [1.038, 2.896, 11.273], [7.121, 5.293, 13.543], [9.753, 3.099, 7.537], [7.864, 8.842, 15.295], [5.626, 4.54, 5.306], [3.855, 8.33, 7.62], [4.02, 8.399, 5.99], [4.667, 7.1, 5.254], [5.421, 1.825, 5.567], [1.115, 1.322, 7.746], [5.458, 10.432, 10.457], [2.792, 3.655, 7.581], [5.012, 0.698, 7.917], [2.661, 8.774, 8.642], [3.067, 4.83, 5.186], [5.109, 3.394, 11.954], [8.626, 5.834, 8.882], [7.699, 10.434, 18.025], [7.814, 6.127, 14.809], [2.714, 2.22, 23.768], [4.25, 1.781, 14.35], [4.57, 9.618, 19.624], [6.213, 0.568, 20.098], [7.964, 8.618, 23.341], [2.713, 6.032, 22.246], [0.964, 8.619, 23.344], [0.964, 3.367, 23.343], [7.964, 7.145, 21.953], [1.133, 0.951, 18.331], [0.963, 9.869, 21.759], [9.691, 0.666, 20.018], [0.965, 1.896, 21.954], [6.215, 7.473, 23.767], [0.964, 4.619, 21.761], [8.166, 0.292, 15.702], [9.712, 9.912, 23.715], [0.186, 4.037, 12.033], [5.039, 3.112, 18.52], [3.045, 7.273, 15.922], [9.713, 2.22, 23.767], [9.7, 5.658, 20.157], [4.465, 8.618, 23.344], [7.963, 1.895, 21.953], [6.422, 1.546, 18.202], [6.213, 6.031, 22.245], [10.568, 2.808, 16.391], [2.837, 0.528, 20.151], [6.196, 5.375, 20.123], [1.087, 4.685, 15.06], [2.714, 7.471, 23.77], [1.174, 5.615, 17.829], [6.213, 0.782, 22.243], [9.714, 7.471, 23.769], [4.183, 8.521, 17.725], [2.73, 8.507, 19.809], [4.462, 4.617, 21.762], [0.926, 9.757, 19.588], [7.963, 9.868, 21.758], [2.652, 7.218, 18.281], [4.462, 9.868, 21.76], [1.238, 8.568, 17.809], [2.711, 9.913, 23.718], [2.713, 0.782, 22.244], [0.964, 7.146, 21.954], [9.714, 0.783, 22.242], [6.214, 2.222, 23.768], [6.213, 4.663, 23.72], [9.74, 8.635, 19.639], [10.01, 3.663, 18.652], [7.964, 3.367, 23.344], [4.464, 1.895, 21.954], [2.57, 3.382, 19.626], [4.463, 7.144, 21.957], [7.962, 4.618, 21.76], [2.711, 4.662, 23.72], [8.004, 4.604, 19.601], [9.714, 6.032, 22.245], [7.937, 9.448, 19.735], [1.194, 9.38, 14.777], [7.741, 2.696, 19.28], [2.992, 1.797, 18.418], [4.37, 4.578, 19.654], [9.713, 4.661, 23.717], [5.66, 7.308, 15.907], [9.625, 1.619, 18.133], [6.214, 9.913, 23.717], [0.962, 4.658, 19.686], [0.537, 0.201, 13.515], [4.464, 3.367, 23.345], [4.072, 8.776, 11.952], [4.781, 3.397, 13.727], [6.337, 6.851, 10.991], [2.558, 3.169, 11.63], [2.653, 5.9, 20.017], [8.065, 2.068, 16.846], [1.685, 2.78, 15.37], [6.175, 0.748, 15.75], [1.511, 1.85, 13.888], [9.864, 10.46, 16.773], [0.38, 9.362, 11.938], [2.345, 6.206, 14.142], [5.827, 5.394, 16.595], [10.174, 4.795, 16.598], [7.524, 5.371, 17.711], [4.316, 5.788, 18.008], [9.112, 8.654, 11.415], [8.52, 2.763, 11.101], [9.248, 0.624, 14.102], [2.848, 2.692, 16.697], [10.831, 8.948, 16.288], [6.104, 6.103, 12.636]]}, "run_times": ["melt and quench of 2 cells with the learned potential PET-MAD, 64 runs (166 atoms): 2,006 to 6,921 s each on 4 vCPUs (AMD EPYC, Intel Xeon).", "r²SCAN relaxation, 128 runs (166 atoms): 451 to 1,874 s each on 16 vCPUs (AMD EPYC, Intel Xeon).", "HSE06 single point, 4 runs (166 atoms): 658 to 1,834 s each on 16 vCPUs (AMD EPYC, Intel Xeon)."]}